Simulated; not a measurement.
{"formula": "C12H8FeN10", "space_group": "C2/m", "property": "relaxed structure and formation energy", "method": {"name": "r²SCAN+rVV10", "program": "dft", "known_error": "On molecular and organic crystals with hydrogen in our tests, none with a Hubbard U, it put 14 formation energies 0.1 eV per atom below their measured enthalpies, and made volumes 5% too small, on average. Its competing phases and elements may have used one too. Put on one zero, their energies agreed within 0.13 meV per atom in nine of ten, but about one magnetic run in fifty ended in another state."}, "notes": ["The hull is built from a list of measured and predicted phases of these elements, in the same method. Most of those were relaxed by a learned potential and then loosely by DFT, which in a few left the potential's cell as it was.", "In our tests the cohesive energies of 22 transition metals missed by 0.4 eV per atom on average, and a compound carries its elements' errors in proportion.", "The formation energy leaves out zero-point energy, which matters with so much hydrogen.", "An organic compound can lie far above the hull and still keep, since its bonds change only over high barriers.", "The groups are judged by their atoms' distances, and leave out bonds to metals.", "A label such as C1 counts that element's sites, in the structure's order.", "Our list of phases has no other structure of this formula, so none was compared.", "The gap in r²SCAN+rVV10 is typically 20 to 30% too narrow, by our tests."], "caution": "Some of these results are doubtful; see the notes after them.", "structure": {"cell": {"a": 16.373, "b": 7.068, "c": 6.186, "beta": 106.56}, "sites": [["Fe", "2a", 0, 0, 0], ["C", "4i", 0.1249, 0, 0.7529], ["C", "4i", 0.2048, 0, 0.7173], ["C", "4i", 0.2586, 0, 0.1149], ["C", "4i", 0.2746, 0, 0.9059], ["C", "8j", 0.0541, 0.3427, 0.3058], ["N", "4i", 0.114, 0, 0.9596], ["N", "4i", 0.1809, 0, 0.1418], ["N", "4i", 0.4187, 0, 0.5894], ["N", "8j", 0.0336, 0.1967, 0.2207], ["H", "4i", 0.0673, 0, 0.6141], ["H", "4i", 0.2092, 0, 0.5454], ["H", "4i", 0.3101, 0, 0.2708], ["H", "4i", 0.3393, 0, 0.895]], "relaxed_in": "r²SCAN+rVV10", "before_relaxation": {"source": "a measured one from the Crystallography Open Database", "space_group": "C2/m", "cell": {"a": 17.234, "b": 7.42, "c": 6.378, "beta": 107.94}, "sites": [["Fe", "2a", 0, 0, 0], ["C", "4i", 0.1314, 0, 0.7559], ["C", "4i", 0.2057, 0, 0.7204], ["C", "4i", 0.261, 0, 0.1029], ["C", "4i", 0.272, 0, 0.8999], ["C", "8j", 0.0556, 0.3485, 0.3159], ["N", "4i", 0.1227, 0, 0.9541], ["N", "4i", 0.1882, 0, 0.1331], ["N", "4i", 0.4162, 0, 0.5873], ["N", "8j", 0.0364, 0.2089, 0.2452], ["H", "4i", 0.0848, 0, 0.6341], ["H", "4i", 0.2103, 0, 0.5789], ["H", "4i", 0.307, 0, 0.2266], ["H", "4i", 0.3241, 0, 0.886]]}}, "values": {"formation_energy_eV_per_atom": 0.16, "energy_above_hull_meV_per_atom": 322, "cohesive_energy_eV_per_atom": 5.13, "band_gap_eV": 1.59, "gap_is_direct": false, "least_direct_gap_eV": 1.65, "density_g_per_cm3": 1.68, "volume_Å3_per_atom": 11.07, "magnetic_order": "none", "list_of_orders": [{"order": "spins opposed in all of the Fe–Fe pairs at 6.19 Å, all at 7.07 Å and half at 8.92 Å (3.3 μB on Fe)", "energy_meV_per_magnetic_atom": -7.0}, {"order": "spins opposed in none of the Fe–Fe pairs at 6.19 Å, all at 7.07 Å and half at 8.92 Å (3.3 μB on Fe)", "energy_meV_per_magnetic_atom": -6.6}, {"order": "spins opposed in none of the Fe–Fe pairs at 6.19 Å, none at 7.07 Å and all at 8.92 Å (3.3 μB on Fe)", "energy_meV_per_magnetic_atom": -0.9}, {"order": "spins opposed in all of the Fe–Fe pairs at 6.19 Å, none at 7.07 Å and none at 8.92 Å (3.3 μB on Fe)", "energy_meV_per_magnetic_atom": -0.3}, {"order": "parallel spins (3.3 μB on Fe)", "energy_meV_per_magnetic_atom": 0}], "covalent_groups_of_non_metals_per_formula_unit": {"C4H4N2": 2, "C2N3": 2}, "dimensions_of_bonding": 1, "is_polar": false, "nearest_neighbours_Å": {"C–H": 1.08, "C–N": 1.16, "N–N": 1.33, "Fe–N": 1.92}, "neighbours": {"Fe": "6 N (4 at 1.92 and 2 at 1.95 Å) [FeN₆ octahedron, angles 87 to 93°]", "C1 and C3": "1 H at 1.08 to 1.09 Å, 1 N at 1.33 to 1.34 Å and 1 C at 1.39 Å (N–C–C 123 to 124°)", "C2 and C4": "1 H at 1.08 to 1.09 Å and 2 C at 1.38 to 1.39 Å (C–C–C 117°)", "C5": "2 N at 1.16 and 1.30 Å (176° apart)", "N1": "1 N at 1.33 Å, 1 C at 1.34 Å (N–N–C 121°) and 1 Fe at 1.95 Å", "N2": "1 N at 1.33 Å and 1 C at 1.33 Å (N–N–C 119°)", "N3": "2 C at 1.30 Å (118° apart)", "N4": "1 C at 1.16 Å and 1 Fe at 1.92 Å (C–N–Fe 162°)", "H1, H2, H3 and H4": "1 C at 1.08 to 1.09 Å"}, "lowest_mixture_of_other_formulas": [{"formula": "C3H6N6", "space_group": "P2_1/c", "share_of_atoms": 0.645, "formation_energy_eV_per_atom": -0.23}, {"formula": "C", "share_of_atoms": 0.258}, {"formula": "FeN", "space_group": "F-43m", "share_of_atoms": 0.065, "formation_energy_eV_per_atom": -0.187, "structure_is_from": "the Materials Project"}, {"formula": "N2", "space_group": "P4_2/mnm", "share_of_atoms": 0.032, "formation_energy_eV_per_atom": -0.047, "structure_is_from": "the Materials Project"}], "energy_above_that_mixture_meV_per_atom": 322}, "measured": ["Measured at an unlisted temperature: a = 17.234 Å, b = 7.420 Å, c = 6.378 Å and β = 107.94° (Dalton transactions, 2011; COD 7014443). The relaxed volume is 11.6% smaller. In the measured cell, the relaxed fractional coordinates put every atom but H within 0.18 Å of its measured place, and every H within 0.29 Å. A measured place of H is often rough, above all where it was found with X-rays, which hardly see H and put it too near the atom that it is bonded to. One Fe atom's nearest neighbours in the measured crystal include N at 2.22 Å, and in the relaxed one those two lie 1.95 Å apart.", "Measured: volume 12.51 Å³/atom (293 K, diffraction)."], "notes_on_the_results": {"notes": ["DFT reaches this structure both by itself and after a learned potential has taken the relaxation's first steps. No distortion of lower symmetry was looked for, except any that an order of spins or orbitals brings, so the crystal may be unstable against one.", "Its volume ends 12% smaller than in the measured structure from which it began. The calculation leaves out thermal and zero-point expansion.", "An atom of Fe has a shortest bond of 1.92 Å, against 2.15 in the starting structure. So it may have ended in a lower spin state than the real crystal's, and then the structure, moments and gap aren't the real one's.", "The strongest bonds, judged by their lengths, form chains, and the shortest contact between those is N–H at 2.25 Å. Between atoms other than H it is N–N at 3.16 Å.", "The formation energy is relative to ferromagnetic bcc Fe, graphite, N₂ molecules and H₂ molecules.", "This is the lowest state found from 12 collinear starts. The list's distances and energies, per Fe, are from rougher runs with fewer k-points, on one structure close to the final one. With the two compared states relaxed and with the full k-points, this state lies 419 meV per Fe below parallel spins.", "The band gap is indirect, from the zone-boundary point k = (0, 0, 0.5) to Γ. The least direct gap lies at Γ. Here k is in the reciprocal axes of the conventional cell."]}, "run_times": {"relaxation_and_ground_state": ["The learned potential PET-OMat, first guess at the structure, which DFT may not use (31 atoms): 13 s on 4 vCPUs (Intel Xeon).", "r²SCAN+rVV10 single point, 20 runs: from 5 s (31 atoms, 32 k-points, light settings) to 24 s (62 atoms, 60 k-points, spin-polarised, light settings) on 16 vCPUs (AMD EPYC), summing to 4.6 min.", "r²SCAN+rVV10 relaxation, 14 runs: from 11 s (31 atoms, 120 k-points, 2 steps) to 2.5 min (62 atoms, 36 k-points, spin-polarised, 19 steps) on 16 vCPUs (AMD EPYC), summing to 10 min.", "r²SCAN+rVV10 single point with band energies, 3 runs (31 atoms, 32 k-points): from 7 s (bands at 10 k-points) to 13 s (bands at 68 k-points) on 16 vCPUs (AMD EPYC), summing to 31 s.", "Together these used 4.1 vCPU-hours."]}}